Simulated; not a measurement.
{"formula": "ZnBeGe2N4", "space_group": "I-4", "property": "point defect", "of": {"defect": "C on N's site"}, "method": {"name": "HSE06 supercell at one k-point, with the atoms held where r²SCAN left them after a search in PBEsol, and corrected for its size", "program": "VASP 6.6.1, with our DFT code for the band gap and the permittivities, and pydefect 0.10.1 for the correction"}, "notes": ["Charges from +1 to −1 were calculated, in a supercell of 80 atoms whose images lie 9.7 Å apart. There, at one mean-value k-point, away from Γ, VASP relaxed eight defect structures with PBEsol, and then, with r²SCAN, the best at each charge that the defect held. A relaxation stops, often at its first step in the second functional, once it is predicted to gain under 4 meV more in the first or 8 meV in the second, and that gain is counted. One that runs out of steps may have up to 50 meV left. The size correction (after Kumagai and Oba) uses a static permittivity of 9.7 to 9.8 by axis.", "Only the nearest neighbours are listed, so longer bonds may be left out.", "The remaining notes are on the crystal's structure and ground state.", "The gap in r²SCAN is typically 20 to 30% too narrow, by our tests."], "caution": "Some of these results are doubtful; see the notes after them.", "structure": {"cell": {"a": 4.352, "c": 8.648}, "sites": [["Zn", "2a", 0, 0, 0], ["Be", "2c", 0, 0.5, 0.25], ["Ge", "2b", 0, 0, 0.5], ["Ge", "2d", 0, 0.5, 0.75], ["N", "8g", 0.2286, 0.2429, 0.3658]], "relaxed_in": "r²SCAN", "starting_structure": "a calculated one from the Open Quantum Materials Database"}, "values": {"host_band_gap_eV": 3.83, "stable_charges": [1, 0, -1], "transition_levels": [{"charges": "+1/0", "above_valence_band_eV": 0.02, "below_conduction_band_eV": 3.8}, {"charges": "0/-1", "above_valence_band_eV": 1.48, "below_conduction_band_eV": 2.34}]}, "ground_state": {"method": "r²SCAN", "program": "our DFT code", "energy_above_hull_meV_per_atom": 38, "magnetic_order": "none"}, "notes_on_the_results": {"notes": ["VASP then ran HSE06 on four of the defect's structures and on the perfect cell, with the atoms held. Those are the states that were stable in r²SCAN or might become so, and the hybrid hasn't tested any other charge. The valence-band top is the perfect cell's highest level, moved by r²SCAN's step from its k-point to the true top, and the gap of 3.8 eV is HSE06's by our DFT code.", "As the Fermi level rises through the gap, the defect's charge goes from +1 to 0, then −1. (+1/0) lies 0.02 eV above the valence-band top and 3.80 eV below the conduction-band bottom. (0/−1) lies 1.48 eV above the valence-band top and 2.34 eV below the conduction-band bottom.", "Counting from the valence-band top, the study from r²SCAN's energies, in the same gap, has (+1/0) at 0.41 eV; (0/−1) at 1.61 eV. Not all of that study's levels are settled.", "At a charge of −1, it has 1 Be at 1.78 Å, 2 Ge at 1.87 Å and 1 Zn at 1.95 Å, where N had 1 Be at 1.80 Å, 2 Ge at 1.87 Å and 1 Zn at 2.00 Å. At a charge of 0, with one unpaired electron and 47% of the atoms' spin on one C, it has 1 Be at 1.83 Å, 2 Ge at 1.91 Å and 1 Zn at 2.07 Å, where N had 1 Be at 1.80 Å, 2 Ge at 1.87 Å and 1 Zn at 2.00 Å. At a charge of +1, it has 1 Be at 1.83 Å, 2 Ge at 1.90 to 1.93 Å and 1 Zn at 2.10 Å, where N had 1 Be at 1.80 Å, 2 Ge at 1.87 Å and 1 Zn at 2.00 Å.", "At a charge of +1, HSE06 leaves a force of 0.8 eV/Å, net of any in the perfect cell, on an atom, so that state might gain up to some tenths of an eV by relaxing.", "The level (+1/0) lies so near the valence-band top that the charge +1 may not be stable. HSE06 often makes so wide a gap too narrow, by a few tenths of an eV or, in the widest, by over 2 eV, so levels may lie further from one edge or both than is given, and one just inside the true gap may be missed."], "on_the_method": {"known_error": "Only two deep acceptors' levels were checked, which were 0.06 and 0.13 eV deeper than measured."}}, "run_times": {"this_property": ["Our DFT code, r²SCAN single point (8 atoms, 128 k-points): 4 s on 4 vCPUs (AMD EPYC 9R45).", "Our DFT code, HSE06 single point (8 atoms, 128 k-points): 15 s on 16 vCPUs (AMD EPYC).", "Our DFT code, r²SCAN single point with band energies (8 atoms, 245 k-points, bands at 4 k-points): 8 s on 4 vCPUs (AMD EPYC).", "Our DFT code, r²SCAN DFPT Γ-point phonons, permittivity and Born charges with their ground state (8 atoms, 6×6×6 k-mesh, further k-points of its own for the field's response): 18 s on 16 vCPUs (AMD EPYC).", "pydefect, finite-size charge corrections, 15 runs: 2 to 4 s each on 4 vCPUs (AMD EPYC), summing to 37 s.", "Its runs, timed or not, include those on the perfect crystal, and the semilocal search for the defect's structures."]}}